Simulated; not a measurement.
{"formula": "C9H11ClN2O", "space_group": "P-1", "property": "electric field gradients and quadrupole couplings", "method": {"name": "r²SCAN+rVV10", "program": "dft", "known_error": "In our tests on 74 crystals, 83 quadrupole couplings of various elements lay typically 10% from the measured ones, and within 25% four times in five, though small ones can be far off."}, "notes": ["The gradients are for atoms at rest. Vzz is the tensor's principal value of largest size. A coupling is the size of eQVzz/h, for the isotope's tabulated quadrupole moment Q (Stone, IAEA, INDC(NDS)-0833, 2021). A site's number counts its element's sites in the structure's order.", "Our tests had no ²H, and no ¹⁴N in a molecule. Where water or a CH₃, NH₃ or NH₄ group turns, a measured coupling is an average, and can be far smaller.", "The remaining notes are on the crystal's structure and ground state.", "In a crystal of molecules, the gap in r²SCAN+rVV10 was typically 35 to 45% narrower than by G₀W₀ in our tests."], "caution": "Some of these results are doubtful; see the notes after them.", "values": {"sites": {"C1": {"Vzz_1e21_V_per_m2": 3.23, "asymmetry": 0.05}, "C2": {"Vzz_1e21_V_per_m2": 3.22, "asymmetry": 0.07}, "C3": {"Vzz_1e21_V_per_m2": 2.9, "asymmetry": 0.22}, "C4": {"Vzz_1e21_V_per_m2": 3.26, "asymmetry": 0.04}, "C5": {"Vzz_1e21_V_per_m2": -2.01, "asymmetry": 0.83}, "C6": {"Vzz_1e21_V_per_m2": 2.93, "asymmetry": 0.24}, "C7": {"Vzz_1e21_V_per_m2": -1.73, "asymmetry": 0.19}, "C8": {"Vzz_1e21_V_per_m2": -2.74, "asymmetry": 0.25}, "C9": {"Vzz_1e21_V_per_m2": -2.47, "asymmetry": 0.33}, "H1": {"Vzz_1e21_V_per_m2": 2.84, "asymmetry": 0.05, "isotope": "2H", "quadrupole_coupling_size_MHz": 0.196, "highest_NQR_line_MHz": 0.15}, "H2": {"Vzz_1e21_V_per_m2": 2.78, "asymmetry": 0.05, "isotope": "2H", "quadrupole_coupling_size_MHz": 0.192, "highest_NQR_line_MHz": 0.147}, "H3": {"Vzz_1e21_V_per_m2": 2.77, "asymmetry": 0.08, "isotope": "2H", "quadrupole_coupling_size_MHz": 0.192, "highest_NQR_line_MHz": 0.148}, "H4": {"Vzz_1e21_V_per_m2": 3.61, "asymmetry": 0.11, "isotope": "2H", "quadrupole_coupling_size_MHz": 0.25, "highest_NQR_line_MHz": 0.194}, "H5": {"Vzz_1e21_V_per_m2": 2.87, "asymmetry": 0.06, "isotope": "2H", "quadrupole_coupling_size_MHz": 0.198, "highest_NQR_line_MHz": 0.152}, "H6": {"Vzz_1e21_V_per_m2": 3.53, "asymmetry": 0.12, "isotope": "2H", "quadrupole_coupling_size_MHz": 0.244, "highest_NQR_line_MHz": 0.19}, "H7": {"Vzz_1e21_V_per_m2": 2.81, "asymmetry": 0.09, "isotope": "2H", "quadrupole_coupling_size_MHz": 0.194, "highest_NQR_line_MHz": 0.15}, "H8": {"Vzz_1e21_V_per_m2": 2.65, "asymmetry": 0.17, "isotope": "2H", "quadrupole_coupling_size_MHz": 0.183, "highest_NQR_line_MHz": 0.145}, "H9": {"Vzz_1e21_V_per_m2": 2.29, "asymmetry": 0.2, "isotope": "2H", "quadrupole_coupling_size_MHz": 0.159, "highest_NQR_line_MHz": 0.127}, "H10": {"Vzz_1e21_V_per_m2": 2.97, "asymmetry": 0.09, "isotope": "2H", "quadrupole_coupling_size_MHz": 0.205, "highest_NQR_line_MHz": 0.158}, "H11": {"Vzz_1e21_V_per_m2": 2.75, "asymmetry": 0.1, "isotope": "2H", "quadrupole_coupling_size_MHz": 0.19, "highest_NQR_line_MHz": 0.147}, "O": {"Vzz_1e21_V_per_m2": -13.4, "asymmetry": 0.81, "isotope": "17O", "quadrupole_coupling_size_MHz": 8.32, "highest_NQR_line_MHz": 2.27}, "N1": {"Vzz_1e21_V_per_m2": -3.77, "asymmetry": 0.75, "isotope": "14N", "quadrupole_coupling_size_MHz": 1.86, "highest_NQR_line_MHz": 1.75}, "N2": {"Vzz_1e21_V_per_m2": 3.46, "asymmetry": 0.97, "isotope": "14N", "quadrupole_coupling_size_MHz": 1.71, "highest_NQR_line_MHz": 1.69}, "Cl": {"Vzz_1e21_V_per_m2": 0.84, "asymmetry": 0.98, "isotope": "35Cl", "quadrupole_coupling_size_MHz": 1.65, "highest_NQR_line_MHz": 0.95}}}, "structure": {"cell": {"a": 6.96, "b": 8.782, "c": 8.856, "alpha": 108.49, "beta": 102.97, "gamma": 106.05}, "sites": [["C", "2i", -0.0126, 0.1791, 0.199], ["C", "2i", -0.0031, 0.2206, 0.061], ["C", "2i", 0.0901, 0.3062, 0.3626], ["C", "2i", 0.1076, 0.3902, 0.087], ["C", "2i", 0.2001, 0.4774, 0.389], ["C", "2i", 0.2067, 0.5192, 0.2497], ["C", "2i", 0.3116, 0.6105, 0.5593], ["C", "2i", 0.4765, 0.7448, 0.8379], ["C", "2i", 0.4849, 0.8675, 0.7738], ["H", "2i", 0.079, 0.8789, 0.067], ["H", "2i", 0.0991, 0.9525, 0.8193], ["H", "2i", 0.0849, 0.2723, 0.4696], ["H", "2i", 0.0755, 0.8754, 0.351], ["H", "2i", 0.1208, 0.4209, -0.0201], ["H", "2i", 0.2484, 0.0394, 0.4981], ["H", "2i", 0.2963, 0.65, 0.2682], ["H", "2i", 0.341, 0.4685, 0.7112], ["H", "2i", 0.3413, 0.8397, 0.5204], ["H", "2i", 0.4482, -0.0067, 0.1661], ["H", "2i", 0.4599, 0.2454, 0.0349], ["O", "2i", 0.2302, 0.9348, 0.4034], ["N", "2i", 0.368, 0.587, 0.703], ["N", "2i", 0.3836, 0.7818, 0.6021], ["Cl", "2i", 0.2779, 0.2289, 0.7374]], "relaxed_in": "r²SCAN+rVV10", "starting_structure": "a measured one from the Crystallography Open Database"}, "ground_state": {"method": "r²SCAN+rVV10", "program": "dft", "energy_above_hull_meV_per_atom": 156, "magnetic_order": "none"}, "notes_on_the_results": {"notes": ["By Löwdin's projections, Cl's p orbital along the axis of Vzz holds 1.88 electrons, and the two across it 1.90 each on average. These counts move charge from anions to cations, so they compare only between sites with like neighbours, and to about 0.03 electron. In our tests an imbalance of under 0.2 electron followed the gradient poorly.", "Where the asymmetry is near 1, Vzz's sign and axis say little.", "The remaining notes are on the crystal's structure and ground state.", "Its volume ends 7% smaller than in the measured structure from which it began. The calculation leaves out thermal and zero-point expansion."]}, "run_times": {"this_property": ["r²SCAN+rVV10 single point with electric field gradients (48 atoms, 96 k-points): 20 s on 16 vCPUs (AMD EPYC).", "r²SCAN+rVV10 single point (48 atoms, 96 k-points): 31 s on 16 vCPUs (AMD EPYC).", "Together these used 14 vCPU-minutes."]}}